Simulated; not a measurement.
{"material": "amorphous Sb₂₀Si₁₃Te₃₅Se₃₂", "nominal_atomic_percent": {"Sb": 20.0, "Se": 32.0, "Si": 13.0, "Te": 35.0}, "how_its_cells_were_made": "A learned potential (a NEP) cooled 6 melts of about 100 atoms (starting temperature 1200 K) at 0.7 K/ps, under 0.3 GPa, and another, PET-MAD, annealed them. VASP, in r²SCAN+rVV10 without spin, then relaxed each glass's atoms and volume at 0 K. The melts were cooled under a load, which was chosen to bring six trial glasses near their measured densities. So fast a quench leaves more disorder than a real glass has, and the composition may really crystallise or unmix.", "cells": 6, "density": {"method": "The volume that VASP's r²SCAN+rVV10 gave after the learned potential's quench.", "known_error": "It was about 4% under the measured density in 32 chalcogenide glasses and films.", "g_per_cm3": 4.88}, "thermal_conductivity": {"method": "Calculated by the harmonic theory of Allen and Feldman, in r²SCAN+rVV10 without spin, by our plane-wave PAW DFT code. That relaxed each cell's atoms again at its volume, to 0.003 eV/Å, and found its force constants by perturbation theory, at 300 eV and Γ. They were interpolated to 4×4×4 wavevectors, with the long-ranged forces of the Born charges. Those forces are left out in cells 2, 4 and 5, where the filled and empty levels at that k-point, which may be a defect's, lie within 0.5 eV, and the levels there are smeared by 0.05 eV. A mode's diffusivity sums its couplings to the others by the heat flux, and we gave that sum's delta function a Gaussian's standard deviation of 0.33 to 0.35 meV, which is four spacings of the lower half of the modes. The modes have Bose–Einstein statistics, and the structure is frozen at every temperature. Anharmonicity, the long free paths of sound waves, any electrons' heat and a film's interfaces are left out.", "known_error": "It usually reads low, and it failed its check on changes. For about 35 chalcogenide glasses and films at room temperature, it gave a median of about 0.75 of the measured value, and 0.6 to 1.15 for eight in ten. Most bulk selenides read about 0.7, as did Ge₂Sb₂Te₅, the best-measured film, while one laboratory's films and two Te-rich glasses mostly read high. It followed the changes among bulk Ge–Ga–Se glasses, but among like tellurides it did worse than assuming none. Other temperatures are unchecked, and many such glasses soften or crystallise below 600 K.", "numerical_tests": "In tests on about ten chalcogenide cells, another k-point moved the value at 300 K by up to 4%, and the recommended 500 eV by about 1% at most. Leaving out the Born charges' forces lowered it by 2 to 6%. VASP's force constants, with our own sum, gave 7% more in one cell. Twice the atoms moved GeSe₂'s by −1 ± 3%.", "cautions": ["Some of these results are doubtful; see the notes after them."], "at_300_k_w_per_m_k": 0.132, "its_standard_error_over_the_cells": 0.003, "by_cell_at_300_k_w_per_m_k": {"1": 0.124, "2": 0.132, "3": 0.14, "4": 0.131, "5": 0.125, "6": 0.14}, "thermal_diffusivity_at_300_k_mm2_per_s": 0.113, "by_temperature_w_per_m_k": {"100 K": 0.123, "150 K": 0.128, "200 K": 0.13, "250 K": 0.131, "300 K": 0.132, "400 K": 0.133, "500 K": 0.133, "600 K": 0.133}, "notes_on_the_results": {"cautions": ["In cells 1 and 6, some interpolated modes away from Γ are imaginary, and are left out."]}}, "minimum_thermal_conductivity": {"method": "Cahill and Pohl's formula, for comparison, with the speeds of sound from Voigt's averages of VASP's r²SCAN+rVV10 elastic constants. For those a learned potential proposed how the ions follow a strain.", "known_error": "It reads high. For about 35 chalcogenides, the value at 300 K was a median 1.3 times the measured one, and 1.1 to 2.1 for eight in ten. Such cells' Young's moduli average about 14% under the measured ones, so the speeds are probably a little low.", "longitudinal_and_transverse_speeds_km_per_s": [2.19, 1.17], "at_300_k_w_per_m_k": 0.24, "at_high_temperature_w_per_m_k": 0.24}, "thermodynamics": {"method": "Our harmonic sums over the same r²SCAN+rVV10 modes of our DFT code, at constant volume.", "known_error": "They weren't checked against measurements. They leave out anharmonicity, expansion, the glass transition and the configurational entropy.", "heat_capacity_j_per_g_k": {"100 K": 0.185, "150 K": 0.213, "200 K": 0.227, "250 K": 0.235, "300 K": 0.241, "400 K": 0.246, "500 K": 0.249, "600 K": 0.251}, "vibrational_entropy_at_300_k_j_per_k_and_mole_of_atoms": 44.1, "zero_point_energy_mev_per_atom": 25.8}, "vibrations": {"method": "Our sums over the same harmonic r²SCAN+rVV10 modes and Allen–Feldman diffusivities of our DFT code, with the cells pooled. A participation ratio is 1 where all atoms share a mode's energy equally.", "known_error": "They weren't checked against measurements. In four cells of various glasses, VASP's wavenumbers agreed within about 5 cm⁻¹ (root mean square). So small a cell describes the lowest band poorly, and overstates a localised mode's participation ratio.", "columns": ["per cent of the modes", "their mean diffusivity in mm²/s", "per cent of the conductivity at 300 K", "their mean participation ratio at Γ", "per cent of the infrared intensity at Γ, by the Born charges of cells 1, 3 and 6"], "by_wavenumber_per_cm": {"0 to 50": [20.5, 0.279, 53.7, 0.42, 4.1], "50 to 100": [28.6, 0.128, 34.0, 0.39, 11.8], "100 to 150": [16.7, 0.048, 7.3, 0.2, 17.7], "150 to 200": [16.3, 0.027, 3.9, 0.13, 13.4], "200 to 250": [4.9, 0.006, 0.2, 0.06, 2.6], "250 to 300": [0.1, 0.002, 0.0, 0.02, 0.7], "300 to 350": [2.2, 0.004, 0.1, 0.03, 8.3], "350 to 400": [4.1, 0.015, 0.4, 0.04, 22.9], "400 to 450": [4.7, 0.011, 0.3, 0.05, 12.5], "450 to 500": [1.8, 0.007, 0.1, 0.04, 6.0]}}, "dielectric_response": {"method": "Perturbation theory in r²SCAN+rVV10 by our DFT code, on one shifted k-point, with the ions' part from the harmonic modes at Γ. One soft mode can dominate that part in a cell, so these are medians over cells 1, 3 and 6.", "known_error": "These weren't checked against measurements, and defect levels in a quenched cell's gap can inflate them. In 99 chalcogenide cells the electronic constant was a median 6% above that of a method in VASP, and the static one 9%. In cells 1, 3 and 6, the program warned that the k-points may be too few for this response.", "electronic_dielectric_constant": 11.2, "static_dielectric_constant": 27.8, "mean_born_charges_e": {"Sb": 3.06, "Se": -1.72, "Si": 2.5, "Te": -1.0}}, "run_times": ["r²SCAN+rVV10 relaxation, perturbation theory with a field and Allen–Feldman sums in our DFT code, 3 runs (100 atoms): 1,094 to 2,669 s each on 16 vCPUs (AMD EPYC).", "r²SCAN+rVV10 relaxation, perturbation theory and Allen–Feldman sums in our DFT code, 3 runs (100 atoms): 1,022 to 2,669 s each on 16 vCPUs (AMD EPYC)."]}